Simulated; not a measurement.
{"formula": "Na2Pb3Br8", "space_group": "C2/m", "property": "spin–orbit splittings at the band edges", "method": {"name": "r²SCAN with spin–orbit coupling", "program": "dft", "known_error": "In our tests on 11 semiconductors with no atom heavier than tellurium, r²SCAN's split-off energies were typically 5% under the measured ones (in Carrier and Wei, arXiv:cond-mat/0403409), while its gaps are usually too narrow, and its spin splittings have had only one test against measurement (Sakano et al., arXiv:1205.3005)."}, "notes": ["The bands, and so the gap, were made self-consistent with spin–orbit coupling, with no atom moved.", "The crystal has an inversion, which with time reversal keeps every level twofold, so no band's spins are split.", "Coordinates of k are in the reciprocal axes of the conventional cell.", "The remaining notes are on the crystal's structure and ground state.", "Without spin–orbit coupling, the gap in r²SCAN+rVV10 of a halide of Tl or Pb is typically about 10% too narrow.", "With spin–orbit coupling a gap in r²SCAN+rVV10 is usually too narrow, so it needn't be nearer the real one than the gap without."], "caution": "The crystal's structure or ground state is in some doubt; see the notes after the results.", "structure": {"cell": {"a": 13.55, "b": 8.687, "c": 7.422, "beta": 91.28}, "sites": [["Na", "4i", 0.2793, 0, 0.989], ["Pb", "2a", 0, 0, 0], ["Pb", "4h", 0, 0.2531, 0.5], ["Br", "4i", 0.1347, 0, 0.3278], ["Br", "4i", 0.3784, 0, 0.6498], ["Br", "8j", 0.1342, 0.2347, 0.8334]], "relaxed_in": "r²SCAN+rVV10", "starting_structure": "a calculated one from the Alexandria database"}, "values": {"r²SCAN_gap_without_the_coupling_eV": 3.41, "r²SCAN_gap_with_the_coupling_eV": 2.83, "valence_top_at": "zone-boundary point k = (1, 0, 0)", "conduction_bottom_at": "zone-boundary point k = (1, 0, 0)", "valence_spin_splitting_meV": 0, "valence_spin_splitting_coefficient_α_eV_Å": 0, "conduction_spin_splitting_meV": 0, "conduction_spin_splitting_coefficient_α_eV_Å": 0}, "ground_state": {"method": "r²SCAN+rVV10", "program": "dft", "energy_above_hull_meV_per_atom": 49, "magnetic_order": "none"}, "notes_on_the_results": {"notes": ["Without the coupling, neither edge is a threefold level that lies clear of the other bands, so no split-off energy is given.", "The remaining notes are on the crystal's structure and ground state.", "The crystal's relaxation moved far from the starting structure."]}, "run_times": {"this_property": ["r²SCAN single point, 2 runs (13 atoms): 8 s (24 k-points) and 18 s (90 k-points) on 4 vCPUs (Intel Xeon).", "r²SCAN single point with band energies, 2 runs (13 atoms, 24 k-points): 10 s (bands at 35 k-points) and 15 s (bands at 66 k-points) on 16 vCPUs (Intel Xeon).", "r²SCAN+SOC single point with band energies (13 atoms, 24 k-points, with a search for the band edges over many further k-points): 11 s on 16 vCPUs (Intel Xeon).", "Together these used 11 vCPU-minutes."]}}